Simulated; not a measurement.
{"formula": "SrAu2Si2", "space_group": "P4/nmm", "property": "plasma frequency and Fermi velocity", "method": {"name": "r²SCAN", "program": "The DFT code and BoltzTraP2 26.3.1", "known_error": "In our tests on 28 metals, its plasma frequencies missed the measured ones by 13% in the median and were mostly too high, most of all in the magnets Fe and FeSn, at 1.7 and 2.6 times the measured."}, "notes": ["BoltzTraP2 interpolated the bands from 660 irreducible k-points. The sums over the Fermi surface are at 300 K, without spin–orbit coupling. The plasma frequency is Drude's, unscreened. All electrons are taken to have one mean free path λ, which isn't calculated. Correlations that make electrons heavier are left out."], "caution": "The crystal's structure or ground state is in some doubt; see the notes after the results.", "values": {"plasma_frequency_eV": 5.31, "rms_fermi_velocity_1e5_m_per_s": 7.88, "resistivity_times_mean_free_path_1e-16_ohm_m2": 14.3, "lowest_plasma_frequency_eV": 4.32, "highest_plasma_frequency_eV": 5.75, "resistivity_times_mean_free_path_along_best_axis_1e-16_ohm_m2": 12.4, "resistivity_times_mean_free_path_along_worst_axis_1e-16_ohm_m2": 20.7}, "structure": {"origin_choice": 2, "cell": {"a": 4.394, "c": 10.329}, "sites": [["Sr", "2c", 0.25, 0.25, 0.2506], ["Au", "2a", 0.75, 0.25, 0], ["Au", "2c", 0.25, 0.25, 0.6254], ["Si", "2b", 0.75, 0.25, 0.5], ["Si", "2c", 0.25, 0.25, 0.8684]], "relaxed_in": "r²SCAN", "starting_structure": "a calculated one from the Alexandria database"}, "ground_state": {"method": "r²SCAN", "program": "dft", "energy_above_hull_meV_per_atom": 36, "magnetic_order": "none"}, "notes_on_the_results": {"notes": ["The plasma frequency is 5.75 eV in the ab plane and 4.32 along c, with a root mean square of 5.31. On their own k-mesh, these sums have 0.35 states per eV and atom at the Fermi level.", "The resistivity times λ is 12.4 × 10⁻¹⁶ Ω m² in the ab plane and 20.7 along c, with a harmonic mean of 14.3.", "The remaining notes are on the crystal's structure and ground state.", "Another structure of this formula, a measured one (COD 7209413) in space group I4/mmm, lies 29 meV per atom below the crystal."]}, "run_times": {"this_property": ["r²SCAN single point with band energies (10 atoms, 256 k-points, bands at 50 k-points): 27 s on 4 vCPUs (Intel Xeon).", "r²SCAN single point with band energies, 6 runs (10 atoms, 256 k-points): from 6 s (bands at 115 k-points) to 19 s (bands at 660 k-points) on 16 vCPUs, summing to 78 s.", "BoltzTraP2, band interpolation and Boltzmann transport, 4 runs (10 atoms, 5 bands): from 7 s (50 irreducible k-points) to 11 s (660 irreducible k-points) on 4 vCPUs (AMD EPYC), summing to 34 s.", "Together these used 25 vCPU-minutes."]}}